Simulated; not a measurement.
{"formula": "InGaCrF6", "space_group": "C2", "property": "lattice thermal conductivity", "of": {"temperature_K": 300}, "method": {"name": "the phonons' Boltzmann equation with three-phonon, four-phonon and isotope scattering but none by spins, and wave-like tunnelling between branches, on forces from r²SCAN+U", "program": "The DFT code, phono3py 4.13 and FourPhonon 1.3, with our own scripts for the force constants", "known_error": "In our test of r²SCAN near 300 K on 7 crystals with such strongly damped phonons, it was typically a factor of 1.4 from the measured value, and mostly too low. None of those was a metal or a magnet, or held hydrogen."}, "notes": ["The crystal is taken as perfectly ordered, and any mixing of its elements on one kind of site, as in a solid solution, would usually lower the conductivity, and greatly if their masses differ widely.", "The conductivity is a mean over directions, for the perfect lattice as it is at 0 K, whether or not that survives to this temperature.", "The force constants were fitted to the forces in 158 randomly displaced supercells, with Born charges found by perturbation theory with PBEsol+U, on the crystal as relaxed in that, with a U of 2.8 eV on Cr.", "The forces are those of the ferromagnetic state that was calculated, at 0 K. Heat that the spins carry is left out, and so is their scattering of phonons. That scattering would lower the lattice's part, above all where the spins are disordered. In our test at 300 K, MnF₂, MnO and MnTe, and NiO and Fe₂O₃ with a U, came out at 0.7 to 1.4 times their measured conductivities, but Cr₂O₃ at 3.4 times.", "The strongest bonds set the cubic forces' share, which says little of a loosely held atom.", "The carriers' medians are weighted by the heat that each mode carries, and that of the free path needn't be the product of the other two. These medians follow whichever modes still carry the heat, so more scattering can raise them.", "The carriers' speed along a direction is only its part that way, and the figures that name no direction are of the mean.", "Branches are counted from the lowest at each wavevector.", "The phonons' mesh has 1,134 wavevectors, and a listed mode's share of the heat is that of all its equivalent wavevectors together. The modes nearest Γ also stand for the longer waves that the mesh misses, so their shares, and those of the lowest frequencies, depend on the mesh. The four-phonon rates are sampled at random, so the lifetime and share of a mode that is scattered mostly that way can be far off.", "Tunnelling between branches is in the conductivity, and is left out of the shares of the heat and of the medians.", "An element's sites are numbered in the order in which the structure lists them.", "The heat capacity and the diffusivity too are the vibrations' alone.", "Wavevectors q are in the reciprocal axes of the conventional cell. After ≡ comes the shortest equivalent one.", "The remaining notes are on the crystal's structure and ground state.", "In our tests on five chlorides and bromides, the gap in r²SCAN with a U was up to 1.5 eV too narrow. We have tested no fluoride, whose gap may be several eV too narrow.", "r²SCAN+U can choose the wrong magnetic order, or give one to a crystal that really has none."], "caution": "Some of these results are doubtful; see the notes after them.", "structure": {"cell": {"a": 5.627, "b": 9.039, "c": 5.871, "beta": 91.45}, "sites": [["In", "2a", 0, 0, 0], ["Ga", "2b", 0, 0.3231, 0.5], ["Cr", "2b", 0, 0.6612, 0.5], ["F", "4c", 0.1215, 0.4872, 0.679], ["F", "4c", 0.1396, 0.1883, 0.7028], ["F", "4c", 0.2057, 0.8135, 0.6584]], "relaxed_in": "r²SCAN+U (U = 1 eV on Cr)", "starting_structure": "a calculated one from the Alexandria database"}, "values": {"conductivity_W_per_m_K": 0.74, "conductivity_by_axis_W_per_m_K": {"a": 0.82, "b": 0.94, "c": 0.46}, "isotopically_pure_conductivity_W_per_m_K": 0.74, "conductivity_in_100_nm_grains_W_per_m_K": 0.71, "conductivity_by_axis_within_one_100_nm_grain_W_per_m_K": {"a": 0.79, "b": 0.91, "c": 0.44}, "frequency_below_which_heat_is_carried_in_100_nm_grains_cm-1": {"50%": 41, "90%": 270}, "percent_of_heat_by_the_lowest_three_branches_in_100_nm_grains": 58, "lattice_thermal_diffusivity_mm2_per_s": 0.34, "isochoric_heat_capacity_MJ_per_m3_K": 2.16, "heat_carriers": {"median_free_path_nm": 2.0, "median_speed_km_per_s": 1.5, "median_lifetime_ps": 1.7, "percent_of_heat_capacity_that_carries_half_the_heat": 3.1}, "heat_carriers_along_the_best_direction": {"median_speed_km_per_s": 1.3, "median_lifetime_ps": 1.4, "percent_of_heat_capacity_that_carries_half_the_heat": 1.8}, "heat_carriers_along_the_worst_direction": {"median_speed_km_per_s": 1.1, "median_lifetime_ps": 2.8, "percent_of_heat_capacity_that_carries_half_the_heat": 0.64}, "frequency_below_which_heat_is_carried_cm-1": {"50%": 39, "90%": 261}, "percent_of_heat_by_frequency_cm-1": {"0 to 50": 60, "50 to 100": 11, "100 to 150": 7, "150 to 200": 5, "200 to 250": 7, "250 to 300": 2, "300 to 350": 1, "350 to 400": 2, "400 to 450": 1, "over 450": 4}, "percent_of_heat_by_branch": {"1": 18, "2": 25, "3": 17, "4": 2, "5": 3, "6": 3, "7 to 27": 32}, "modes_that_carry_the_most_heat": [{"branch": 3, "at": "q = (0, 1/7, 0)", "equivalent_wavevectors": 2, "frequency_cm-1": 22, "speed_km_per_s": 4.1, "lifetime_ps": 9.3, "percent_of_heat": 2.6}, {"branch": 3, "at": "q = (1/9, 1/7, 0)", "equivalent_wavevectors": 4, "frequency_cm-1": 32, "speed_km_per_s": 3.4, "lifetime_ps": 4.3, "percent_of_heat": 1.9}, {"branch": 2, "at": "q = (0, 1/7, 1/9)", "equivalent_wavevectors": 4, "frequency_cm-1": 14, "speed_km_per_s": 1.8, "lifetime_ps": 13, "percent_of_heat": 1.4}, {"branch": 3, "at": "q = (0, 1/7, 1/9)", "equivalent_wavevectors": 4, "frequency_cm-1": 26, "speed_km_per_s": 3.3, "lifetime_ps": 3.7, "percent_of_heat": 1.4}, {"branch": 3, "at": "q = (1/9, 0, 0)", "equivalent_wavevectors": 2, "frequency_cm-1": 26, "speed_km_per_s": 3.6, "lifetime_ps": 4.4, "percent_of_heat": 1.3}, {"branch": 2, "at": "q = (0, 1/7, 0)", "equivalent_wavevectors": 2, "frequency_cm-1": 9, "speed_km_per_s": 1.8, "lifetime_ps": 22, "percent_of_heat": 1.2}, {"branch": 1, "at": "q = (0, 1/7, 1/9)", "equivalent_wavevectors": 4, "frequency_cm-1": 13, "speed_km_per_s": 1.8, "lifetime_ps": 10, "percent_of_heat": 1.2}, {"branch": 3, "at": "q = (0, 0, 1/9)", "equivalent_wavevectors": 2, "frequency_cm-1": 17, "speed_km_per_s": 2.6, "lifetime_ps": 7.6, "percent_of_heat": 1.2}], "heat_capacity_weighted_anharmonic_linewidth_percent_of_frequency": 8.0, "cubic_forces_at_classical_thermal_displacements_percent_of_harmonic": 21, "four_phonon_percent_of_heat_carrying_phonons_scattering": 26, "tunnelling_percent_of_conductivity": 41}, "ground_state": {"method": "r²SCAN+U", "program": "dft", "energy_above_hull_meV_per_atom": 84, "magnetic_order": "ferromagnetic", "kind_of_order_is_decided_in_this_method": false}, "notes_on_the_results": {"notes": ["The conductivity would be 24% higher without four-phonon scattering, and unchanged in the relaxation-time approximation.", "Our own correction for the longest sound waves, which phono3py's mesh samples poorly, gives 5% of the conductivity.", "The grains' walls are taken to scatter every phonon. The conductivity in grains includes 0.31 W/(m K) of tunnelling, which was calculated again with the walls' scattering added to the modes' widths. The values by axis within one grain include tunnelling.", "Tunnelling isn't calculated again for the mean values without four-phonon scattering and with one isotope of each element, but is held at 0.31 W/(m K).", "By the fitted force constants, the lowest optical mode at Γ is 55 cm⁻¹, with 66% of its kinetic energy on In and 19% on F; and the lowest mode of the waves that double the cell, at the zone-boundary point q = (1, 0, 0) ≡ (0, 1, 0), is 18 cm⁻¹, with 64% of its kinetic energy on F (39% on F2 and 17% on F3) and 24% on Ga. Under 40 cm⁻¹ the fit can be off by tens of cm⁻¹, and can hide a weak instability. A mode can be low because its atoms are heavy, so these shares needn't show which atom is held most loosely.", "At 300 K its phonons are strongly damped. Heat then also shifts their frequencies, which is left out, and can change the value by a third or more.", "In its harmonic spectrum, by frozen waves, a mode at Γ or on the zone's boundary is too soft, beside the calculation's noise, to be sure of its frequency or that it's real.", "The remaining notes are on the crystal's structure and ground state.", "The magnetic order is undecided, since the lowest states are too close to rank with confidence.", "The gap depends on the order: in r²SCAN+U and on the same k-points, another state, with opposed spins and no net moment, has a gap that is 0.11 eV wider."]}, "run_times": {"this_property": ["Drawing of randomly displaced supercells: 2 s on 4 vCPUs (AMD EPYC).", "r²SCAN+U single point, 132 runs (spin-polarised): from 10 s (27 atoms, 12 k-points) to 30 s (45 atoms, 9 k-points) on 16 vCPUs (AMD EPYC), summing to 38 min.", "r²SCAN+U single point, 30 runs (spin-polarised): from 13 s (27 atoms, 2×2×2 k-mesh) to 40 s (27 atoms, 9 k-points) on 4 vCPUs (AMD EPYC), summing to 11 min.", "PBEsol+U single point, 4 runs (9 atoms, spin-polarised): from 7 s (32 k-points, light settings) to 13 s (60 k-points) on 4 vCPUs, summing to 37 s.", "PBEsol+U search for the lowest filling of the orbitals, 2 runs (9 atoms, 3×3×3 k-mesh, spin-polarised, light settings): 6 to 10 s each on 4 vCPUs.", "PBEsol+U relaxation (9 atoms, 60 k-points, spin-polarised, 8 steps): 37 s on 4 vCPUs (Intel Xeon).", "PBEsol+U relaxation (9 atoms, 256 k-points, spin-polarised, 2 steps): 13 s on 16 vCPUs (AMD EPYC).", "PBEsol+U single point with band energies (9 atoms, 256 k-points, bands at 137 k-points, spin-polarised): 19 s on 16 vCPUs (AMD EPYC).", "PBEsol+U single point with band energies (9 atoms, 256 k-points, bands at 43 k-points, spin-polarised): 34 s on 4 vCPUs (AMD EPYC).", "PBEsol+U DFPT permittivity and Born charges with their ground state (9 atoms, 5×5×5 k-mesh, further k-points of its own for the field's response, spin-polarised): 30 s on 16 vCPUs (AMD EPYC).", "phono3py and FourPhonon, phonon Boltzmann transport with three-phonon scattering and randomly sampled four-phonon processes, after a fit of force constants to given forces (9 atoms, 1,134 three-phonon q-points): 7.8 min on 16 vCPUs (AMD EPYC).", "Together these used 13 vCPU-hours."]}}